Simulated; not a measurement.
{"formula": "RhSeBr", "space_group": "P2_1/m", "property": "relaxed structure and formation energy", "method": {"name": "r²SCAN+rVV10", "program": "dft", "known_error": "On layered crystals in our tests, it missed measured formation enthalpies by 0.08 eV per atom and volumes by 1.9% on average. Its competing phases and elements may have used any of our builds. Put on one zero, their energies agreed within 0.13 meV per atom in nine of ten, but about one magnetic run in fifty ended in another state."}, "notes": ["A learned potential took the relaxation's first steps, and DFT finished it. No distortion of lower symmetry was looked for, except any that an order of spins or orbitals brings, so the crystal may be unstable against one.", "The hull is built from a list of measured and predicted phases of these elements, in the same method. Most of those were relaxed by a learned potential and then loosely by DFT, which in a few left the potential's cell as it was.", "In our tests the cohesive energies of 22 transition metals missed by 0.4 eV per atom on average, and a compound carries its elements' errors in proportion.", "The formation energy is relative to fcc Rh, trigonal Se and solid Br₂."], "caution": "Some of these results are doubtful; see the notes after them.", "structure": {"cell": {"a": 5.815, "b": 3.564, "c": 6.522, "beta": 92.58}, "sites": [["Rh", "2e", 0.008, 0.25, 0.2393], ["Se", "2e", 0.7823, 0.25, 0.9191], ["Br", "2e", 0.2505, 0.25, 0.5879]], "relaxed_in": "r²SCAN+rVV10", "before_relaxation": {"source": "a calculated one from the Alexandria database", "space_group": "P2_1/m", "cell": {"a": 6.337, "b": 3.61, "c": 6.623, "beta": 93.61}, "sites": [["Rh", "2e", 0.0053, 0.25, 0.2396], ["Se", "2e", 0.8027, 0.25, 0.9146], ["Br", "2e", 0.2326, 0.25, 0.5892]]}}, "values": {"formation_energy_eV_per_atom": -0.564, "energy_above_hull_meV_per_atom": 0, "cohesive_energy_eV_per_atom": 3.9, "band_gap_eV": 0.88, "gap_is_direct": false, "least_direct_gap_eV": 0.99, "density_g_per_cm3": 6.44, "volume_Å3_per_atom": 22.5, "magnetic_order": "none", "dimensions_of_bonding": 2, "is_polar": false, "nearest_neighbours_Å": {"Rh–Se": 2.42, "Rh–Br": 2.62}, "neighbours": {"Rh": "3 Se at 2.42 Å and 3 Br at 2.62 Å [RhSe₃Br₃ octahedron, angles 84 to 96°]", "Se": "3 Rh at 2.42 Å", "Br": "3 Rh at 2.62 Å"}, "shortest_distances_of_other_pairs_Å": {"Rh–Rh": 3.56}, "lowest_mixture_of_other_formulas": [{"formula": "Rh2Se3", "space_group": "Pbcn", "share_of_atoms": 0.556, "formation_energy_eV_per_atom": -0.523, "structure_is_from": "the Materials Project"}, {"formula": "RhBr3", "space_group": "C2/m", "share_of_atoms": 0.444, "formation_energy_eV_per_atom": -0.563, "structure_is_from": "the Materials Project"}], "energy_above_that_mixture_meV_per_atom": -23}, "notes_on_the_results": {"notes": ["Through its 3 Se and 3 Br, Rh shares edges with 6 Rh.", "The strongest bonds, judged by their lengths, form layers, and the shortest contact between those is Br–Br at 3.63 Å.", "Another structure of this formula, one from Alexandria in space group C2/m, is level with the crystal, and has nearly the same volume.", "No moments survive from a start with parallel spins.", "The band gap is indirect, from a point near k = (0.41, 0, 0.34) to a point near k = (0.3, 0, −0.46). At their nearest, the two edges' k-points lie 0.22 Å⁻¹ apart. The least direct gap lies at a point near k = (0.31, 0.01, −0.5). Here k is in the reciprocal axes of the conventional cell.", "In our tests on compounds of Rh, Ir, Pd, Pt or Au with oxygen or a halogen, so narrow a gap in r²SCAN+rVV10 was typically 45 to 65% narrower than HSE06's, which may itself be too wide."]}, "run_times": {"relaxation_and_ground_state": ["The learned potential PET-MAD, first guess at the structure, which DFT may not use (6 atoms): 11 s on 4 vCPUs (AMD EPYC).", "r²SCAN+rVV10 single point (6 atoms, 60 k-points, spin-polarised): 13 s on 4 vCPUs (Intel Xeon).", "r²SCAN+rVV10 relaxation (6 atoms, 60 k-points, 8 steps): 26 s on 4 vCPUs (Intel Xeon).", "r²SCAN+rVV10 relaxation, 2 runs (6 atoms): 10 s (144 k-points, 5 steps) and 10 s (280 k-points, 2 steps) on 16 vCPUs (Intel Xeon).", "r²SCAN+rVV10 single point with band energies (6 atoms, 168 k-points, bands at 260 k-points): 4 s on 16 vCPUs (AMD EPYC).", "r²SCAN+rVV10 single point with band energies, 2 runs (6 atoms, 168 k-points): 11 s (bands at 26 k-points) and 18 s (bands at 30 k-points) on 4 vCPUs (Intel Xeon).", "Together these used 12 vCPU-minutes."]}}